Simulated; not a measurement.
{"formula": "Al17O21N3", "space_group": "P1", "property": "electric field gradients and quadrupole couplings", "method": {"name": "r²SCAN", "program": "dft", "known_error": "In our tests on 74 crystals, 83 quadrupole couplings of various elements lay typically 10% from the measured ones, and within 25% four times in five, though small ones can be far off."}, "notes": ["The gradients are for atoms at rest. Vzz is the tensor's principal value of largest size. A coupling is the size of eQVzz/h, for the isotope's tabulated quadrupole moment Q (Stone, IAEA, INDC(NDS)-0833, 2021). A site's number counts its element's sites in the structure's order.", "The remaining notes are on the crystal's structure and ground state.", "The gap in r²SCAN is typically 20 to 30% too narrow, by our tests."], "caution": "Some of these results are doubtful; see the notes after them.", "values": {"sites": {"Al1": {"Vzz_1e21_V_per_m2": -3.22, "asymmetry": 0.53, "Vzz_axis": "along its bonds to N and O", "isotope": "27Al", "quadrupole_coupling_size_MHz": 11.4, "highest_NQR_line_MHz": 3.26}, "Al2": {"Vzz_1e21_V_per_m2": 0.67, "asymmetry": 0.07, "Vzz_axis": "towards a neighbouring O", "isotope": "27Al", "quadrupole_coupling_size_MHz": 2.37, "highest_NQR_line_MHz": 0.712}, "Al3": {"Vzz_1e21_V_per_m2": 1.48, "asymmetry": 0.86, "Vzz_axis": "at 85° to its shortest bond (to O)", "isotope": "27Al", "quadrupole_coupling_size_MHz": 5.25, "highest_NQR_line_MHz": 1.42}, "Al4": {"Vzz_1e21_V_per_m2": -5.31, "asymmetry": 0.06, "Vzz_axis": "towards a neighbouring N", "isotope": "27Al", "quadrupole_coupling_size_MHz": 18.8, "highest_NQR_line_MHz": 5.64}, "Al5": {"Vzz_1e21_V_per_m2": -1.32, "asymmetry": 0.47, "Vzz_axis": "at 38° to its shortest bond (to O)", "isotope": "27Al", "quadrupole_coupling_size_MHz": 4.69, "highest_NQR_line_MHz": 1.35}, "Al6": {"Vzz_1e21_V_per_m2": -3.08, "asymmetry": 0.43, "Vzz_axis": "towards a neighbouring N", "isotope": "27Al", "quadrupole_coupling_size_MHz": 10.9, "highest_NQR_line_MHz": 3.17}, "Al7": {"Vzz_1e21_V_per_m2": -1.24, "asymmetry": 0.7, "Vzz_axis": "at 39° to its shortest bond (to O)", "isotope": "27Al", "quadrupole_coupling_size_MHz": 4.39, "highest_NQR_line_MHz": 1.22}, "Al8": {"Vzz_1e21_V_per_m2": -3.22, "asymmetry": 0.42, "Vzz_axis": "along its bonds to N and O", "isotope": "27Al", "quadrupole_coupling_size_MHz": 11.4, "highest_NQR_line_MHz": 3.32}, "Al9": {"Vzz_1e21_V_per_m2": -1.57, "asymmetry": 0.21, "Vzz_axis": "at 13° to its shortest bond (to O)", "isotope": "27Al", "quadrupole_coupling_size_MHz": 5.56, "highest_NQR_line_MHz": 1.65}, "Al10": {"Vzz_1e21_V_per_m2": -5.89, "asymmetry": 0.08, "Vzz_axis": "along b (towards a neighbouring N)", "isotope": "27Al", "quadrupole_coupling_size_MHz": 20.9, "highest_NQR_line_MHz": 6.26}, "Al11": {"Vzz_1e21_V_per_m2": -3.05, "asymmetry": 0.32, "Vzz_axis": "towards a neighbouring N", "isotope": "27Al", "quadrupole_coupling_size_MHz": 10.8, "highest_NQR_line_MHz": 3.18}, "Al12": {"Vzz_1e21_V_per_m2": -3.05, "asymmetry": 0.12, "Vzz_axis": "along its bonds to N and O", "isotope": "27Al", "quadrupole_coupling_size_MHz": 10.8, "highest_NQR_line_MHz": 3.23}, "Al13": {"Vzz_1e21_V_per_m2": -1.36, "asymmetry": 0.57, "Vzz_axis": "at 35° to its shortest bond (to O)", "isotope": "27Al", "quadrupole_coupling_size_MHz": 4.83, "highest_NQR_line_MHz": 1.37}, "Al14": {"Vzz_1e21_V_per_m2": -3.18, "asymmetry": 0.16, "Vzz_axis": "towards a neighbouring N", "isotope": "27Al", "quadrupole_coupling_size_MHz": 11.3, "highest_NQR_line_MHz": 3.36}, "Al15": {"Vzz_1e21_V_per_m2": -3.26, "asymmetry": 0.33, "Vzz_axis": "along b (along its bonds to N and O)", "isotope": "27Al", "quadrupole_coupling_size_MHz": 11.5, "highest_NQR_line_MHz": 3.39}, "Al16": {"Vzz_1e21_V_per_m2": -2.54, "asymmetry": 0.06, "Vzz_axis": "along its bonds to N and O", "isotope": "27Al", "quadrupole_coupling_size_MHz": 9.02, "highest_NQR_line_MHz": 2.7}, "Al17": {"Vzz_1e21_V_per_m2": 1.54, "asymmetry": 0.41, "Vzz_axis": "at 79° to its shortest bond (to O)", "isotope": "27Al", "quadrupole_coupling_size_MHz": 5.46, "highest_NQR_line_MHz": 1.59}, "O1": {"Vzz_1e21_V_per_m2": 2.61, "asymmetry": 0.1, "isotope": "17O", "quadrupole_coupling_size_MHz": 1.61, "highest_NQR_line_MHz": 0.483}, "O2": {"Vzz_1e21_V_per_m2": 3.84, "asymmetry": 0.58, "isotope": "17O", "quadrupole_coupling_size_MHz": 2.37, "highest_NQR_line_MHz": 0.673}, "O3": {"Vzz_1e21_V_per_m2": 3.56, "asymmetry": 0.29, "isotope": "17O", "quadrupole_coupling_size_MHz": 2.21, "highest_NQR_line_MHz": 0.651}, "O4": {"Vzz_1e21_V_per_m2": -6.16, "asymmetry": 0.52, "isotope": "17O", "quadrupole_coupling_size_MHz": 3.82, "highest_NQR_line_MHz": 1.09}, "O5": {"Vzz_1e21_V_per_m2": 3.87, "asymmetry": 0.29, "isotope": "17O", "quadrupole_coupling_size_MHz": 2.4, "highest_NQR_line_MHz": 0.707}, "O6": {"Vzz_1e21_V_per_m2": 3.65, "asymmetry": 0.64, "isotope": "17O", "quadrupole_coupling_size_MHz": 2.26, "highest_NQR_line_MHz": 0.634}, "O7": {"Vzz_1e21_V_per_m2": 3.16, "asymmetry": 0.48, "isotope": "17O", "quadrupole_coupling_size_MHz": 1.96, "highest_NQR_line_MHz": 0.564}, "O8": {"Vzz_1e21_V_per_m2": 3.45, "asymmetry": 0.42, "isotope": "17O", "quadrupole_coupling_size_MHz": 2.14, "highest_NQR_line_MHz": 0.621}, "O9": {"Vzz_1e21_V_per_m2": -6.27, "asymmetry": 0.54, "isotope": "17O", "quadrupole_coupling_size_MHz": 3.88, "highest_NQR_line_MHz": 1.11}, "O10": {"Vzz_1e21_V_per_m2": 3.48, "asymmetry": 0.23, "isotope": "17O", "quadrupole_coupling_size_MHz": 2.15, "highest_NQR_line_MHz": 0.64}, "O11": {"Vzz_1e21_V_per_m2": -5.72, "asymmetry": 0.48, "isotope": "17O", "quadrupole_coupling_size_MHz": 3.54, "highest_NQR_line_MHz": 1.02}, "O12": {"Vzz_1e21_V_per_m2": -6.39, "asymmetry": 0.59, "isotope": "17O", "quadrupole_coupling_size_MHz": 3.95, "highest_NQR_line_MHz": 1.12}, "O13": {"Vzz_1e21_V_per_m2": 4.13, "asymmetry": 0.33, "isotope": "17O", "quadrupole_coupling_size_MHz": 2.55, "highest_NQR_line_MHz": 0.75}, "O14": {"Vzz_1e21_V_per_m2": -6.31, "asymmetry": 0.53, "isotope": "17O", "quadrupole_coupling_size_MHz": 3.91, "highest_NQR_line_MHz": 1.12}, "O15": {"Vzz_1e21_V_per_m2": 3.04, "asymmetry": 0.24, "isotope": "17O", "quadrupole_coupling_size_MHz": 1.88, "highest_NQR_line_MHz": 0.559}, "O16": {"Vzz_1e21_V_per_m2": 3.79, "asymmetry": 0.48, "isotope": "17O", "quadrupole_coupling_size_MHz": 2.35, "highest_NQR_line_MHz": 0.676}, "O17": {"Vzz_1e21_V_per_m2": 3.22, "asymmetry": 0.34, "isotope": "17O", "quadrupole_coupling_size_MHz": 1.99, "highest_NQR_line_MHz": 0.584}, "O18": {"Vzz_1e21_V_per_m2": -6.08, "asymmetry": 0.52, "isotope": "17O", "quadrupole_coupling_size_MHz": 3.77, "highest_NQR_line_MHz": 1.08}, "O19": {"Vzz_1e21_V_per_m2": 3.59, "asymmetry": 0.39, "isotope": "17O", "quadrupole_coupling_size_MHz": 2.22, "highest_NQR_line_MHz": 0.647}, "O20": {"Vzz_1e21_V_per_m2": 3.4, "asymmetry": 0.36, "isotope": "17O", "quadrupole_coupling_size_MHz": 2.11, "highest_NQR_line_MHz": 0.617}, "O21": {"Vzz_1e21_V_per_m2": 2.78, "asymmetry": 0.39, "isotope": "17O", "quadrupole_coupling_size_MHz": 1.72, "highest_NQR_line_MHz": 0.502}, "N1": {"Vzz_1e21_V_per_m2": 1.52, "asymmetry": 0.41, "isotope": "14N", "quadrupole_coupling_size_MHz": 0.754, "highest_NQR_line_MHz": 0.642}, "N2": {"Vzz_1e21_V_per_m2": 1.48, "asymmetry": 0.48, "isotope": "14N", "quadrupole_coupling_size_MHz": 0.731, "highest_NQR_line_MHz": 0.635}, "N3": {"Vzz_1e21_V_per_m2": 1.26, "asymmetry": 0.51, "isotope": "14N", "quadrupole_coupling_size_MHz": 0.625, "highest_NQR_line_MHz": 0.549}}}, "structure": {"cell": {"a": 5.656, "b": 7.923, "c": 9.643, "alpha": 66.24, "beta": 73, "gamma": 89.6}, "sites": [["Al", "1a", 0, 0, 0], ["Al", "1a", 0.0035, 0.9971, 0.5058], ["Al", "1a", 0.0824, 0.7012, 0.8335], ["Al", "1a", 0.1705, 0.1707, 0.6706], ["Al", "1a", 0.1809, 0.6571, 0.1637], ["Al", "1a", 0.2632, 0.6252, 0.5082], ["Al", "1a", 0.3358, 0.3366, 0.8489], ["Al", "1a", 0.3517, 0.3309, 0.3306], ["Al", "1a", 0.419, 0.0327, 0.1677], ["Al", "1a", 0.5026, 0.9963, 0.5072], ["Al", "1a", 0.5951, 0.9652, 0.8413], ["Al", "1a", 0.6521, 0.6619, 0.6833], ["Al", "1a", 0.6692, 0.6589, 0.1627], ["Al", "1a", 0.744, 0.3687, 0.505], ["Al", "1a", 0.8243, 0.3295, 0.8465], ["Al", "1a", 0.8287, 0.8228, 0.3447], ["Al", "1a", 0.9233, 0.294, 0.1779], ["O", "1a", 0.0096, 0.2475, 0.0021], ["O", "1a", 0.0145, 0.2391, 0.5029], ["O", "1a", 0.1456, 0.904, 0.1723], ["O", "1a", 0.1682, 0.4164, 0.1891], ["O", "1a", 0.1678, 0.4046, 0.6833], ["O", "1a", 0.1694, 0.9242, 0.6612], ["O", "1a", 0.3206, 0.089, 0.843], ["O", "1a", 0.3272, 0.0814, 0.3427], ["O", "1a", 0.338, 0.5754, 0.8327], ["O", "1a", 0.3429, 0.5828, 0.3256], ["O", "1a", 0.4944, 0.7577, 0.0202], ["O", "1a", 0.504, 0.2407, 0.9958], ["O", "1a", 0.6619, 0.4175, 0.6837], ["O", "1a", 0.6679, 0.4205, 0.1813], ["O", "1a", 0.6804, 0.9111, 0.6662], ["O", "1a", 0.6897, 0.9046, 0.1726], ["O", "1a", 0.8415, 0.0676, 0.3468], ["O", "1a", 0.8399, 0.5764, 0.8219], ["O", "1a", 0.8477, 0.5951, 0.326], ["O", "1a", 0.9982, 0.7589, 0.5003], ["O", "1a", 1.0001, 0.7455, 0.0138], ["N", "1a", 0.4823, 0.2355, 0.5063], ["N", "1a", 0.5239, 0.7585, 0.506], ["N", "1a", 0.8615, 0.0944, 0.8359]], "relaxed_in": "r²SCAN", "starting_structure": "a calculated one from the Materials Project"}, "ground_state": {"method": "r²SCAN", "program": "dft", "energy_above_hull_meV_per_atom": 52, "magnetic_order": "none"}, "notes_on_the_results": {"notes": ["By Löwdin's projections, Al10's p orbital along the axis of Vzz holds 0.52 electrons, and the two across it 0.40 each on average; Al15's p orbital along the axis of Vzz holds 0.46 electrons, and the two across it 0.40 each on average; Al4's p orbital along the axis of Vzz holds 0.51 electrons, and the two across it 0.40 each on average. These counts move charge from anions to cations, so they compare only between sites with like neighbours, and to about 0.03 electron. In our tests an imbalance of under 0.2 electron followed the gradient poorly.", "Where the asymmetry is near 1, Vzz's sign and axis say little."]}, "run_times": {"this_property": ["r²SCAN single point with electric field gradients (41 atoms, 112 k-points): 21 s on 16 vCPUs (AMD EPYC).", "r²SCAN single point (41 atoms, 112 k-points): 37 s on 16 vCPUs (AMD EPYC).", "Together these used 15 vCPU-minutes."]}}